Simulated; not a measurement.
{"fragment": "CH3CH2O", "formula": "C2H5O", "covered_by": "acac*, 3 in the cell, or 1.9 a nm²", "abbreviations": {"acac": "acetylacetonate, C5H7O2"}, "face": "Rh(111)", "about": "Part of a network of reactions for the thermal atomic layer deposition of Rh on itself. The slab was cut from the crystal at rev-vdW-DF2's lattice (a = 3.811 Å), and is 6.6 Å thick, with its lowest 50% of atoms held. In rev-vdW-DF2's tests of this slab with Cl, CO and an adatom, a finer k-mesh than the energies' moved an energy of adsorption by up to 0.01 eV (0.6%), a wider cell (where the site was the same) by 0.04 eV (2.1%), and more held layers by 0.06 eV (3.0%), where the percentages are of those energies' mean size. The clean slab has no moment in rev-vdW-DF2, but r²SCAN+rVV10 has a magnetic state that is 3 meV an atom lower, which isn't used.", "method": "Plane-wave PAW DFT in our DFT code. rev-vdW-DF2 made the structures and vibrations, from starts that learned potentials proposed, and r²SCAN+rVV10, optB88-vdW and RPBE are single points on those structures. optB88-vdW is close kin to rev-vdW-DF2, so their agreement shows little. RPBE has no dispersion, so it binds large fragments too weakly, to the slab and to each other. A star marks what is adsorbed. Energies are electronic, with no zero-point energy unless they say so. PET-MAD ran with D3 dispersion. The slab is Rh100, with its lowest 50 atoms held, in a cell of 1.57 nm² by 25 Å, with a dipole correction. Its k-mesh is 2×2 shifted for structures and 3×3 for energies, which are extrapolated from a Gaussian smearing of 0.2 eV. Each energy had a search for lower electronic states. rev-vdW-DF2's also tested for a magnet, and the other methods have spin only where it found one. In a bond or a structure the slab's atoms are marked (s) and the layer's (l), and z is from the slab's highest atom under the layer alone. Atoms count as bonded within 1.22 times the sum of their covalent radii plus 0.1 Å, and hollows of different stacking aren't told apart. Wavenumbers are with the slab held still, so by the reduced mass the stretch of a bond to one of its atoms is too low, by up to about half where that atom is much the lighter. The layer is held still too, so the stretch of a heavy atom's bond to one of its light atoms can be several times too low. The layer's copies are spectators, and whatever the equation names is added to them. Every structure has that same count, which stay whole on the slab but are arranged anew, and its energy is taken against the layer alone, as its own search arranged it, which needn't be the lowest way. What is added can squeeze the spectators into the rest of a small cell, which can cost more than on a wide face at this coverage. Only a metal atom that is added, bare or in a complex, may bond to spectators, and not if one of its ligands is their like. Any other bond to one counts as another species, and so as another step. Whether such a layer would form, or last at a process's temperature, isn't tested here.", "the_layer_alone_in_rev-vdW-DF2": {"copies_by_their_bonds": {"C to 1 Rh (×3); O to 1 Rh; O to 2 Rh": 3}}, "known_errors": ["Against 9 binding energies of H, O and small molecules on Ru, Rh and Ir, derived from measurements, the mean absolute error was 0.33 eV (29% of the mean size) in rev-vdW-DF2, 0.49 (43%) in r²SCAN+rVV10, 0.33 (29%) in optB88-vdW and 0.29 (25%) in RPBE. In rev-vdW-DF2, all of them were too strong. RPBE's error is mostly that of NH₃ and two alkanes, which it binds too weakly or not at all. In rev-vdW-DF2, 7 differences between them of over 0.2 eV (0.61 on average) were 25% off, and 100% had the right sign. So rev-vdW-DF2 missed our pass mark (0.2 eV and 25%, with differences under 50% off and 85% right in sign). Trends between faces are barely tested. No measured case had a halogen, a precursor or a large ligand, or was on Mo or a compound.", "That check is of clean faces. Among spectators only two values were checked, water's binding among O on Ru and CO's barrier to burning among O on Rh (with 0.44 of a layer, against the measured 0.5), and the mean absolute error was 0.18 eV (20% of the mean size) in rev-vdW-DF2, 0.33 (37%) in r²SCAN+rVV10, 0.18 (21%) in optB88-vdW and 0.27 (30%) in RPBE. These are too few for a pass.", "A lower arrangement may exist. A fragment that is no step's reactant has seldom had such a start.", "Of 161 random states and tops on covered faces, a search twice as long from another seed found one lower by over 0.1 eV for 29 (18%), by 1.12 eV at most, and only a higher one for 25. It found one for 1 of the 2 that had none.", "In 14 random cases with no spin in the narrower cells, VASP's r²SCAN+rVV10 gave the saddles' heights over their two ends within 0.008 eV of this program's on average (1.0% of their mean size), and 0.04 eV at worst."], "search": "The learned potential PET-MAD relaxed 73 starts, and then 32 changes to the lowest. Some were set aside, as it bonded to a spectator (4 starts); a spectator broke up (4 starts); it broke up (1 start). Another learned potential relaxed the lowest again. DFT relaxed 4 of the proposed structures.", "reaction": "2 CH4(g) + H2O(g) → CH3CH2O* + 2.5 H2(g)", "its_energy_eV": {"covered": {"rev-vdW-DF2": 1.32, "r²SCAN+rVV10": 1.3, "optB88-vdW": 1.18, "RPBE": 2.79, "range": "1.61 eV, 98% of their mean size (0.14 eV without RPBE)", "signs": "agree"}, "clean": {"rev-vdW-DF2": 1.19, "r²SCAN+rVV10": 1.19, "optB88-vdW": 1.1, "RPBE": 2.33}}, "rise_from_the_clean_face_eV": {"rev-vdW-DF2": 0.12, "r²SCAN+rVV10": 0.11, "optB88-vdW": 0.08, "RPBE": 0.46, "range": "0.38 eV, 197% of their mean size (0.04 eV without RPBE)", "signs": "agree"}, "in_rev-vdW-DF2": {"bonded": "O to 3 Rh", "bonded_on_the_clean_face": "O to 3 Rh", "bonds_to_the_slab_Å": {"O8–Rh(s)": [2.13, 2.15, 2.18]}, "own_bonds_Å": {"C1–H2": 1.1, "C1–H3": 1.1, "C1–H4": 1.1, "C1–C5": 1.51, "C5–H6": 1.1, "C5–H7": 1.1, "C5–O8": 1.44}, "bader_charge_e": -0.43, "bader_charges_e": {"C1": 0.01, "H2": -0.0, "H3": 0.0, "H4": 0.03, "C5": 0.48, "H6": 0.01, "H7": 0.02, "O8": -0.98}, "work_function_eV": {"the_layer_alone": 4.37, "with_it": 4.16}, "wavenumbers_cm-1": "45 94 102 181 229 288 322 478 795 857 993 1072 1116 1247 1319 1348 1418 1422 1439 2913 2921 2960 2994 3003", "to_the_nearest_spectators_Å": ["H2–H(l) 2.19", "H6–H(l) 2.44", "C5–H(l) 2.85"], "structure_Å": "C1 0.00 0.00 3.14; H2 -0.39 -0.95 2.72; H3 -0.10 -0.03 4.23; H4 -0.60 0.83 2.74; C5 1.45 0.17 2.75; H6 1.84 1.14 3.11; H7 2.08 -0.64 3.17; O8 1.62 0.14 1.32; Rh(s) 1.66 -1.44 -0.14; Rh(s) 0.30 0.91 -0.17; Rh(s) 3.03 0.92 -0.14; H(l) -2.27 -2.06 2.82; H(l) 1.70 3.50 2.52; H(l) 4.28 0.49 2.97"}, "notes": ["Some of the clean face's values are from a cell of another width."], "run_times": ["a search for a fragment's layers with the learned potential PET-MAD (226 atoms): 5,466 s on 16 vCPUs (AMD EPYC).", "anneals by molecular dynamics, and relaxations with a learned potential, and not DFT (142 atoms): 129 s on one shared H100.", "relaxations with a learned potential, and not DFT, 2 runs (142 to 150 atoms): 2 to 3 s each on one shared H100.", "rev-vdW-DF2 relaxation of a slab in our DFT code, 8 runs (142 to 150 atoms): 173 to 1,574 s each on 16 vCPUs (AMD EPYC, Intel Xeon).", "a run of our DFT code that needed more memory (142 atoms): 953 s on 16 vCPUs (AMD EPYC).", "rev-vdW-DF2 single point on a slab in our DFT code, with a search for lower electronic states (142 atoms): 484 s on 32 vCPUs (AMD EPYC).", "a search for a fragment's poses with the learned potential PET-MAD (108 atoms): 665 s on 16 vCPUs (Intel Xeon).", "a search for a fragment's poses among spectators with the learned potential PET-MAD (150 atoms): 592 s on 16 vCPUs (AMD EPYC).", "rev-vdW-DF2 single point on a slab in our DFT code, with a search for lower electronic states, 3 runs (142 to 150 atoms): 87 to 1,517 s each on 16 vCPUs (AMD EPYC, Intel Xeon).", "r²SCAN+rVV10 single point on a slab in our DFT code, with a search for lower electronic states, 2 runs (142 to 150 atoms): 376 to 516 s each on 16 vCPUs (AMD EPYC).", "optB88-vdW single point on a slab in our DFT code, with a search for lower electronic states, 2 runs (142 to 150 atoms): 125 to 153 s each on 16 vCPUs (AMD EPYC).", "RPBE single point on a slab in our DFT code, with a search for lower electronic states, 2 runs (142 to 150 atoms): 109 to 143 s each on 16 vCPUs (AMD EPYC).", "rev-vdW-DF2 force constants of an adsorbate by finite differences in our DFT code, 2 runs (150 atoms): 859 to 976 s each on 16 vCPUs (AMD EPYC)."]}